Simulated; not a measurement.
{"formula": "InIr4Te8", "space_group": "F-43m", "property": "relaxed structure and formation energy", "method": {"name": "r²SCAN+rVV10", "program": "dft"}, "notes": ["A learned potential took the relaxation's first steps, and DFT finished it. No distortion of lower symmetry was looked for, except any that an order of spins or orbitals brings, so the crystal may be unstable against one.", "The values with spin–orbit coupling rest on a further run, with no atom moved. All the others leave it out.", "The hull is built from a list of measured and predicted phases of these elements, in the same method. Most of those were relaxed by a learned potential and then loosely by DFT, which in a few left the potential's cell as it was.", "In our tests the cohesive energies of 22 transition metals missed by 0.4 eV per atom on average, and a compound carries its elements' errors in proportion.", "The states at the Fermi level are averaged over about 0.1 eV.", "A label such as Te1 counts that element's sites, in the structure's order.", "The formation energy is relative to fcc In, fcc Ir and trigonal Te.", "Our list of phases has no other structure of this formula, so none was compared."], "caution": "Some of these results are doubtful; see the notes after them.", "values": {"formation_energy_eV_per_atom": -0.273, "energy_above_hull_meV_per_atom": 80, "cohesive_energy_eV_per_atom": 4.35, "band_gap_eV": 0.0, "states_at_fermi_level_per_eV_per_atom": 0.83, "unenhanced_sommerfeld_coefficient_mJ_per_K2_per_mol_of_atoms": 1.95, "density_g_per_cm3": 8.72, "volume_Å3_per_atom": 27.91, "magnetic_order": "none", "formation_energy_with_spin_orbit_eV_per_atom": -0.27, "band_gap_with_spin_orbit_eV": 0.0, "states_at_fermi_level_with_spin_orbit_per_eV_per_atom": 0.44, "dimensions_of_bonding": 3, "is_polar": false, "nearest_neighbours_Å": {"Ir–Te": 2.65, "In–Te": 2.8}, "neighbours": {"In": "4 Te at 2.80 Å [InTe₄ tetrahedron]", "Ir": "6 Te (3 at 2.65 and 3 at 2.68 Å) [IrTe₆ octahedron, angles 80 to 98°]", "Te1": "3 Ir at 2.68 Å and 1 In at 2.80 Å", "Te2": "3 Ir at 2.65 Å"}, "shortest_distances_of_other_pairs_Å": {"Ir–Ir": 3.91}, "lowest_mixture_of_other_formulas": [{"formula": "IrTe2", "space_group": "C2/m", "share_of_atoms": 0.516, "formation_energy_eV_per_atom": -0.341, "structure_is_from": "the Materials Project"}, {"formula": "InIr3Te5", "space_group": "P2/m", "share_of_atoms": 0.407, "formation_energy_eV_per_atom": -0.354, "structure_is_by_analogy": true}, {"formula": "In7Te10", "space_group": "R32", "share_of_atoms": 0.077, "formation_energy_eV_per_atom": -0.424, "structure_is_from": "the Materials Project"}], "energy_above_that_mixture_meV_per_atom": 80}, "structure": {"cell": {"a": 11.322}, "sites": [["In", "4a", 0, 0, 0], ["Ir", "16e", 0.3778, 0.3778, 0.3778], ["Te", "16e", 0.1426, 0.1426, 0.1426], ["Te", "16e", 0.611, 0.611, 0.611]], "relaxed_in": "r²SCAN+rVV10", "before_relaxation": {"source": "a calculated one from the Alexandria database", "space_group": "F-43m", "cell": {"a": 11.498}, "sites": [["In", "4a", 0, 0, 0], ["Ir", "16e", 0.3778, 0.3778, 0.3778], ["Te", "16e", 0.1439, 0.1439, 0.1439], ["Te", "16e", 0.6087, 0.6087, 0.6087]]}}, "notes_on_the_results": {"notes": ["Through its 4 Te, In shares corners with 12 Ir. Through its 6 Te, Ir shares edges with 6 Ir, and corners with 3 In.", "No lower state came from starting with parallel spins. The first, coarse run had moments, which died in the relaxation.", "Its Fermi level lies less than 0.1 eV below a gap of about 0.6 eV, with 1 hole between them for every 13 atoms.", "Spin–orbit coupling's change in the states at the Fermi level is so large that it may come from a sharp peak in the density of states, and is then unreliable."], "on_the_method": {"known_error": "On compounds with a large volume per atom in our tests, it missed measured formation enthalpies by 0.06 eV per atom and volumes by 1.7% on average. Its competing phases and elements may have used any of our builds. Put on one zero, their energies agreed within 0.13 meV per atom in nine of ten, but about one magnetic run in fifty ended in another state."}}, "run_times": {"relaxation_and_ground_state": ["The learned potential PET-MAD, first guess at the structure, which DFT may not use (13 atoms): 22 s on 4 vCPUs (AMD EPYC).", "r²SCAN+rVV10 single point, 5 runs (13 atoms): from 9 s (5×5×5 k-mesh, light settings) to 21 s (3×3×3 k-mesh, spin-polarised) on 4 vCPUs, summing to 80 s.", "r²SCAN+rVV10 relaxation, 2 runs (13 atoms, 5×5×5 k-mesh, spin-polarised, 5 steps): 19 to 20 s each on 16 vCPUs.", "r²SCAN+rVV10 single point with band energies (13 atoms, 5×5×5 k-mesh, bands at 29 k-points): 10 s on 16 vCPUs (AMD EPYC).", "r²SCAN+rVV10 single point with density of states (13 atoms, 4×4×4 k-mesh, 8×8×8 k-mesh for the density of states): 10 s on 16 vCPUs (AMD EPYC).", "r²SCAN+rVV10+SOC single point with density of states (13 atoms, 4×4×4 k-mesh, 8×8×8 k-mesh for the density of states): 19 s on 16 vCPUs (AMD EPYC).", "Together these used 28 vCPU-minutes."]}}